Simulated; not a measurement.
{"formula": "TlAc2CoO6", "space_group": "P4mm", "property": "refractive index and optical absorption", "method": {"name": "r²SCAN+U by independent particles, moved to HSE06's gap, without excitons, local fields, phonons or spin–orbit coupling", "program": "dft", "known_error": "We have no test on magnets, and in our tests on 54 other crystals with direct gaps over 1.2 eV, it missed the refractive index measured below the gap by 3% on average."}, "notes": ["In a magnet one shift for all transitions is crude, and those within an ion's own shell, which colour many such crystals, are missing. If p, d or f levels of Tl form a band edge, spin–orbit coupling mixes them, which can brighten a weak or forbidden transition, though not one that parity forbids, and can shrink the spread between polarisations.", "The onsets share the error of HSE06's gap. In our tests on 44 magnetic insulators of 3d metals, HSE06 missed the measured gap, mostly an edge of absorption, by 0.7 eV on average, and was usually too wide.", "The remaining notes are on the crystal's structure and ground state.", "In our tests on oxides, the gap in r²SCAN with a U missed measured ones by 0.5 eV on average, and was about as often too wide as too narrow.", "r²SCAN+U can choose the wrong magnetic order, or give one to a crystal that really has none."], "structure": {"cell": {"a": 5.626, "c": 4.879}, "sites": [["Tl", "1a", 0, 0, 0], ["Co", "1b", 0.5, 0.5, -0.0004], ["Ac", "2c", 0.5, 0, 0.4486], ["O", "1a", 0, 0, 0.5624], ["O", "1b", 0.5, 0.5, 0.633], ["O", "4d", 0.2647, 0.2647, 0.1392]], "relaxed_in": "r²SCAN+U (U = 2.3 eV on Co)", "starting_structure": "a calculated one from the Alexandria database"}, "values": {"refractive_index_at_long_wavelengths": 2.19, "electronic_permittivity": 4.81, "refractive_index_at_589_nm": 2.32, "refractive_index_at_589_nm_by_polarisation": {"across c": 2.33, "along c": 2.31}, "birefringence_at_long_wavelengths": 0.017, "birefringence_at_589_nm": 0.012, "abbe_number": null, "onset_of_direct_absorption_at_1_per_μm_eV": 2.72, "onset_above_band_gap_eV": 0.21, "onset_of_direct_absorption_at_10_per_μm_eV": 3.01, "direct_absorption_at_589_nm_per_μm": 0, "efficiency_of_an_ideal_solar_cell_0.5_μm_thick_by_direct_absorption_percent": 8.3}, "ground_state": {"method": "r²SCAN+U", "program": "dft", "energy_above_hull_meV_per_atom": 126, "magnetic_order": "antiferromagnetic", "kind_of_order_is_decided_in_this_method": false}, "notes_on_the_results": {"notes": ["Every transition is moved up by 0.92 eV, which makes the least direct gap 2.55 eV, as in HSE06. The band gap in HSE06 is 2.51 eV, and without phonons nothing is absorbed between the two.", "The transition across r²SCAN+U's least direct gap is forbidden or nearly so: its Kane energy 2|p|²/m is under 0.01 eV. The first transition at that point whose mean Kane energy is 1 eV or more lies 0.63 eV higher.", "Some polarisation reaches 1 per μm at 2.68 eV, and at 3.00 eV all of them do, a spread of 0.32 eV. By axis, it is first reached at 2.68 eV across c and 3.00 eV along c.", "Up to 10 eV, the mean ε₂, smoothed by 0.1 eV, has 5 peaks, of which the lowest in energy and the most prominent are 2.0 at 3.3 eV, 3.7 at 4.3 eV, 3.5 at 5.3 eV and 4.7 at 8.4 eV.", "The mean index rises by 0.1554 from 656 to 486 nm, for an Abbe number of 8.5, which doesn't count, since the crystal absorbs at or near those wavelengths.", "Sunlight (AM1.5G) offers 6.1 mA/cm² above the band gap of 2.51 eV, of which a film 500 nm thick on a mirror, with no reflection at its front, absorbs 4.1. With only the radiative loss of a perfect absorber with that gap, a film's efficiency would be 8.3%."]}, "run_times": {"this_property": ["HSE06 single point (20 atoms, 16 k-points, spin-polarised): 49 s on 16 vCPUs (Intel Xeon).", "r²SCAN+U single point with independent-particle optics, 2 runs (20 atoms, 128 k-points, spin-polarised): 48 s (1 k-point for the optics, 88 empty bands) and 14 min (123 empty bands, k·p interpolation between the k-points) on 16 vCPUs (Intel Xeon).", "Together these used 4.1 vCPU-hours."]}}